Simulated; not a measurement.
{"series": "Selective deposition: H₂ [hydrogen] on what each precursor leaves on amorphous Si₃N₄ with 4.3 NH₂ and 4.3 NH per nm²", "what_changes": "the precursor", "about": "These values are gathered from the members' own records, and the series may have further members that aren't given here. A pair of members is compared in the methods that have both. The methods disagree on it if two put it in opposite orders, each by more than any stated margin, and it's otherwise too close to tell if one is within that margin. Signs are counted likewise. A percentage is null where the mean size is within the margin. Agreement between methods doesn't show that they're right.", "quantities": [{"quantity": "the whole molecule's adsorption energy, in eV", "methods_and_checks": ["Plane-wave PAW DFT on slabs in the DFT code. Learned potentials proposed the structures, r²SCAN+rVV10 converged them, and any other method is a single point on those. Energies have no zero-point terms. The fastest of the searched reactions is taken for each member, by transition-state theory at 250 °C and 10 Pa, so its sort can change along the series. No rate can exceed the gas's collisions with a site. A star marks what is bound to the surface, and an amorphous face is one small patch, whose sites may not be typical. A product can fall back until its by-product leaves, or until a further step uses it up, which is assumed to take a second. An H atom that splits off an arriving molecule on a metal is assumed not to return. This method's transition states missed our check against measurements: r²SCAN+rVV10 put 18 of 19, mostly of small molecules on silicon and metals, lower against the gas than experiments do, and was off by 0.38 eV on average (76% of their mean size, or 3.7 decades in a rate at 250 °C), and rev-vdW-DF2 by 0.30 eV (59%). A second check judged r²SCAN+rVV10's mean errors by pass marks that we fixed beforehand. Its measurements are mostly of small molecules, and its desorptions mostly of weakly bound ones, near 200 K. The 55 free-energy barriers to desorption from metals were 22% off, mostly too high, which passes, but is no better than guessing one value for all (rev-vdW-DF2 was 30% off, mostly too low, and misses). Without Au and Ag r²SCAN+rVV10's error is 32%, which would miss. The 31 on bare oxides and graphite were 18% off, which passes (rev-vdW-DF2 was 29% off, and misses). The 20 prefactors of desorption were 1.5 decades off, mostly too high, which only just passes, but is no better than guessing one value for all. The 16 free-energy barriers to a first reaction on metals were 26% off, mostly too low, which misses (rev-vdW-DF2 was 26% off, mostly too low, and misses). The 14 free-energy barriers to a layer's decomposition on metals were 51% off, mostly too high, which misses, and is no better than guessing one value for all (rev-vdW-DF2 was 50% off, and misses). The worst was four times too high, in a perfect layer that left its fragments no free site, and 3 more layers gave no value. The 10 chances that a precursor reacts at a collision were 4.2 decades off, too high in 8, which misses, and is no better than guessing one value for all (rev-vdW-DF2 was 4.0 decades off, too high in 8, and misses). About half of those references are our estimates from the dose that saturates a face, whereas the calculation is for its best site. The 12 chances that H₂ or CH₄ reacts at a collision with a metal were 1.6 decades off, too high in 12, which passes (rev-vdW-DF2 was 1.0 decades off, too high in 10, and passes). The 43 full layers' densities were 27% off, which misses. On metals the outcome was right for 42 of 43 molecules that react on heating, and 18 of 27 that leave whole, which misses. Another 5 of its slowest cases hadn't ended. No rate was checked for a precursor of Mo, Ru or Hf, on a native oxide, or for any precursor on a layer. These are calculated steps on ideal slabs, and no forecast of whether or where a film grows, even where the methods agree. A rule that we built on such steps called 22 of 50 published cases of selective deposition rightly (44%), where always saying “no selectivity” gets 25."], "members": [{"member": "CoCp₂ [bis(cyclopentadienyl)cobalt]", "note": "The face has rearranged under the bound molecule, in that 1 of its Co–N bonds parted. The binding includes that, and no barrier to it was searched for. The bound molecule has a bond far longer than in the gas (H–H, by 20%), so it's only loosely called whole. The fragment is taken as given. By r²SCAN+rVV10 at 250 °C and 10 Pa it forms at 10^-8.1 s⁻¹ for each site. That first reaction has doubts of its own.", "r²SCAN+rVV10": -0.39, "rev-vdW-DF2": -0.28, "optB88-vdW": -0.27, "HSE06-D3(BJ)": -0.32, "ωB97M-V": -0.27}, {"member": "Mo(CO)₆ [hexacarbonylmolybdenum]", "note": "D3's coefficients for Mo switch near these structures, by a step of about 0.08 eV for each such atom, so HSE06-D3(BJ)'s values are less sure. The fragment is taken as given. By r²SCAN+rVV10 at 250 °C and 10 Pa it forms at 10^-6.2 s⁻¹ for each site.", "r²SCAN+rVV10": -0.1, "rev-vdW-DF2": -0.1, "optB88-vdW": -0.14, "HSE06-D3(BJ)": -0.12, "ωB97M-V": -0.12}, {"member": "Mo(MeCp)(CO)₂(NO) [dicarbonyl(methylcyclopentadienyl)(nitrosyl)molybdenum]", "note": "The fragment is taken as given. By r²SCAN+rVV10 at 250 °C and 10 Pa it forms at 10^-6.1 s⁻¹ for each site.", "r²SCAN+rVV10": -0.09, "rev-vdW-DF2": -0.09, "optB88-vdW": -0.11, "HSE06-D3(BJ)": -0.11, "ωB97M-V": -0.11}, {"member": "Mo(NMe₂)₄ [tetrakis(dimethylamido)molybdenum]", "note": "D3's coefficients for Mo switch near these structures, by a step of about 0.11 eV for each such atom, so HSE06-D3(BJ)'s values are less sure. The fragment is taken as given. By r²SCAN+rVV10 at 250 °C and 10 Pa it forms at 10^-1.6 s⁻¹ for each site. That first reaction has doubts of its own.", "r²SCAN+rVV10": -0.15, "rev-vdW-DF2": -0.06, "optB88-vdW": -0.05, "HSE06-D3(BJ)": 0.09, "ωB97M-V": 0.05}, {"member": "Mo(NtBu)₂(NMe₂)₂ [bis(tert-butylimido)bis(dimethylamido)molybdenum]", "note": "Its cell is the wider one. The fragment is taken as given. By r²SCAN+rVV10 at 250 °C and 10 Pa it forms at 10^-1.3 s⁻¹ for each site.", "r²SCAN+rVV10": -0.09, "rev-vdW-DF2": -0.1, "optB88-vdW": -0.12, "HSE06-D3(BJ)": -0.11, "ωB97M-V": -0.12}, {"member": "Mo(PhEt)₂ [bis(ethylbenzene)molybdenum]", "note": "D3's coefficients for Mo switch near these structures, by a step of about 0.10 eV for each such atom, so HSE06-D3(BJ)'s values are less sure. The fragment is taken as given, and may form too slowly, or last too briefly, to matter.", "r²SCAN+rVV10": -0.12, "rev-vdW-DF2": -0.12, "optB88-vdW": -0.14, "HSE06-D3(BJ)": -0.13}, {"member": "Mo(cht)(CO)₃ [tricarbonyl(cycloheptatriene)molybdenum]", "note": "The fragment is taken as given. By r²SCAN+rVV10 at 250 °C and 10 Pa it forms at 10^-7.9 s⁻¹ for each site.", "r²SCAN+rVV10": -0.08, "rev-vdW-DF2": -0.08, "optB88-vdW": -0.1, "HSE06-D3(BJ)": -0.09, "ωB97M-V": -0.09}, {"member": "MoCp₂H₂ [bis(cyclopentadienyl)dihydridomolybdenum]", "note": "The face has rearranged under the bound molecule, in that 1 of its Mo–N bonds parted. The binding includes that, and no barrier to it was searched for. D3's coefficients for Mo switch near these structures, by a step of about 0.14 eV for each such atom, so HSE06-D3(BJ)'s values are less sure. The fragment is taken as given. By r²SCAN+rVV10 at 250 °C and 10 Pa it forms at 10^-14.6 s⁻¹ for each site.", "r²SCAN+rVV10": -0.22, "ωB97M-V": -0.14}, {"member": "MoF₆ [molybdenum hexafluoride]", "note": "The fragment is taken as given. By r²SCAN+rVV10 at 250 °C and 10 Pa it forms at 10^4.0 s⁻¹ for each site. That first reaction has doubts of its own.", "r²SCAN+rVV10": -0.08, "rev-vdW-DF2": -0.09, "optB88-vdW": -0.11, "HSE06-D3(BJ)": -0.1}, {"member": "MoOF₄ [tetrafluorooxomolybdenum]", "note": "The fragment is taken as given. By r²SCAN+rVV10 at 250 °C and 10 Pa it forms at 10^4.2 s⁻¹ for each site.", "r²SCAN+rVV10": -0.08, "rev-vdW-DF2": -0.08, "optB88-vdW": -0.11, "HSE06-D3(BJ)": -0.11}, {"member": "MoO₂(acac)₂ [bis(acetylacetonato)dioxomolybdenum]", "note": "Its cell is the wider one. The fragment is taken as given. By r²SCAN+rVV10 at 250 °C and 10 Pa it forms at 10^1.9 s⁻¹ for each site. That first reaction has doubts of its own.", "r²SCAN+rVV10": -0.07, "rev-vdW-DF2": -0.06, "optB88-vdW": -0.09, "HSE06-D3(BJ)": -0.08, "ωB97M-V": -0.08}, {"member": "MoO₂Br₂ [dibromodioxomolybdenum]", "note": "The fragment is taken as given. By r²SCAN+rVV10 at 250 °C and 10 Pa it forms at 10^4.1 s⁻¹ for each site. That first reaction has doubts of its own.", "r²SCAN+rVV10": -0.1, "rev-vdW-DF2": -0.11, "optB88-vdW": -0.13, "HSE06-D3(BJ)": -0.13, "ωB97M-V": -0.12}, {"member": "Ru(C₆H₆)(chd) [(benzene)(1,3-cyclohexadiene)ruthenium]", "note": "The fragment is taken as given. By r²SCAN+rVV10 at 250 °C and 10 Pa it forms at 10^-9.5 s⁻¹ for each site, and falls back at 10^6.5 s⁻¹. That first reaction has doubts of its own.", "r²SCAN+rVV10": -0.12, "rev-vdW-DF2": -0.14, "optB88-vdW": -0.17, "HSE06-D3(BJ)": -0.16, "ωB97M-V": -0.13}, {"member": "Ru(EtCp)(NC₄H₄) [(ethylcyclopentadienyl)(pyrrolyl)ruthenium]", "note": "The face has rearranged under the bound molecule, in that 1 of its Ru–N bonds parted. The binding includes that, and no barrier to it was searched for. D3's coefficients for Ru switch near these structures, by a step of about 0.13 eV for each such atom, so HSE06-D3(BJ)'s values are less sure. The fragment is taken as given. By r²SCAN+rVV10 at 250 °C and 10 Pa it forms at 10^-4.8 s⁻¹ for each site. That first reaction has doubts of its own.", "r²SCAN+rVV10": -0.23, "rev-vdW-DF2": -0.16, "optB88-vdW": -0.14}, {"member": "Ru(EtCp)(dmpd) [(2,4-dimethylpentadienyl)(ethylcyclopentadienyl)ruthenium]", "note": "The face has rearranged under the bound molecule, in that 1 of its Ru–N bonds parted. The binding includes that, and no barrier to it was searched for. D3's coefficients for Ru switch near these structures, by a step of about 0.13 eV for each such atom, so HSE06-D3(BJ)'s values are less sure. The fragment is taken as given. By r²SCAN+rVV10 at 250 °C and 10 Pa it forms at 10^-4.9 s⁻¹ for each site. That first reaction has doubts of its own.", "r²SCAN+rVV10": -0.22, "rev-vdW-DF2": -0.15, "optB88-vdW": -0.14}, {"member": "Ru(EtCp)₂ [bis(ethylcyclopentadienyl)ruthenium]", "note": "The fragment is taken as given. By r²SCAN+rVV10 at 250 °C and 10 Pa it forms at 10^-16.4 s⁻¹ for each site. That first reaction has doubts of its own.", "r²SCAN+rVV10": -0.11, "rev-vdW-DF2": -0.09, "optB88-vdW": -0.12, "HSE06-D3(BJ)": -0.14, "ωB97M-V": -0.14}, {"member": "Ru(acac)₂(CO)₂ [bis(acetylacetonato)dicarbonylruthenium]", "note": "Its cell is the wider one. The fragment is taken as given. By r²SCAN+rVV10 at 250 °C and 10 Pa it forms at 10^-8.1 s⁻¹ for each site. That first reaction has doubts of its own.", "r²SCAN+rVV10": -0.47, "rev-vdW-DF2": -0.32, "optB88-vdW": -0.34, "HSE06-D3(BJ)": -0.45, "ωB97M-V": -0.63}, {"member": "Ru(acac)₃ [tris(acetylacetonato)ruthenium]", "note": "Its cell is the wider one. D3's coefficients for Ru switch near these structures, by a step of about 0.12 eV for each such atom, so HSE06-D3(BJ)'s values are less sure. The fragment is taken as given. By r²SCAN+rVV10 at 250 °C and 10 Pa it forms at 10^-8.9 s⁻¹ for each site.", "r²SCAN+rVV10": -0.1, "rev-vdW-DF2": -0.09, "optB88-vdW": -0.11, "HSE06-D3(BJ)": -0.1}, {"member": "Ru(cymene)(chd) [(1,3-cyclohexadiene)(p-cymene)ruthenium]", "note": "The fragment is taken as given. By r²SCAN+rVV10 at 250 °C and 10 Pa it forms at 10^-6.7 s⁻¹ for each site, and falls back at 10^7.0 s⁻¹.", "r²SCAN+rVV10": -0.11, "rev-vdW-DF2": -0.1, "optB88-vdW": -0.14, "HSE06-D3(BJ)": -0.14, "ωB97M-V": -0.14}, {"member": "Ru(dmpd)₂ [bis(2,4-dimethylpentadienyl)ruthenium]", "note": "D3's coefficients for Ru switch near these structures, by a step of about 0.13 eV for each such atom, so HSE06-D3(BJ)'s values are less sure. The fragment is taken as given. By r²SCAN+rVV10 at 250 °C and 10 Pa it forms at 10^-4.7 s⁻¹ for each site. That first reaction has doubts of its own.", "rev-vdW-DF2": -0.1, "optB88-vdW": -0.07, "ωB97M-V": -0.22}, {"member": "Ru(tmm)(CO)₃ [tricarbonyl(trimethylenemethane)ruthenium]", "note": "The fragment is taken as given. By r²SCAN+rVV10 at 250 °C and 10 Pa it forms at 10^-9.6 s⁻¹ for each site.", "r²SCAN+rVV10": -0.1, "rev-vdW-DF2": -0.09, "optB88-vdW": -0.12, "HSE06-D3(BJ)": -0.11, "ωB97M-V": -0.11}, {"member": "RuCpEt(CO)₂ [dicarbonyl(cyclopentadienyl)(ethyl)ruthenium]", "note": "D3's coefficients for Ru switch near these structures, by a step of about 0.12 eV for each such atom, so HSE06-D3(BJ)'s values are less sure. The fragment is taken as given. By r²SCAN+rVV10 at 250 °C and 10 Pa it forms at 10^-6.7 s⁻¹ for each site, and falls back at 10^0.9 s⁻¹.", "r²SCAN+rVV10": -0.08, "rev-vdW-DF2": -0.08, "optB88-vdW": -0.12, "HSE06-D3(BJ)": -0.11, "ωB97M-V": -0.12}, {"member": "RuCp₂ [bis(cyclopentadienyl)ruthenium]", "note": "D3's coefficients for Ru switch near these structures, by a step of about 0.13 eV for each such atom, so HSE06-D3(BJ)'s values are less sure. The fragment is taken as given. By r²SCAN+rVV10 at 250 °C and 10 Pa it forms at 10^-17.1 s⁻¹ for each site.", "r²SCAN+rVV10": -0.1, "rev-vdW-DF2": -0.08, "optB88-vdW": -0.11, "HSE06-D3(BJ)": -0.11, "ωB97M-V": -0.11}, {"member": "WF₆ [tungsten hexafluoride]", "note": "The fragment is taken as given. By r²SCAN+rVV10 at 250 °C and 10 Pa it forms at 10^4.0 s⁻¹ for each site. That first reaction has doubts of its own.", "r²SCAN+rVV10": -0.09, "rev-vdW-DF2": -0.08, "optB88-vdW": -0.12, "HSE06-D3(BJ)": -0.11}]}, {"quantity": "the energy of the fastest reaction's top, from the reactants, in eV"}, {"quantity": "the fastest reaction's barrier from the bound molecule, in eV"}, {"quantity": "the fastest reaction's effective free-energy barrier G at 250 °C and 10 Pa, in eV, such that its rate for a site is (kT/h) exp(−G/kT)"}]}